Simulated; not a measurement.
{"formula": "SrMg5Pd2", "space_group": "Immm", "property": "plasma frequency and Fermi velocity", "method": {"name": "r²SCAN", "program": "The DFT code and BoltzTraP2 26.3.1", "known_error": "In our tests on 28 metals, its plasma frequencies missed the measured ones by 13% in the median and were mostly too high, most of all in the magnets Fe and FeSn, at 1.7 and 2.6 times the measured."}, "notes": ["BoltzTraP2 interpolated the bands from 1319 irreducible k-points. The sums over the Fermi surface are at 300 K, without spin–orbit coupling. The plasma frequency is Drude's, unscreened. All electrons are taken to have one mean free path λ, which isn't calculated. Correlations that make electrons heavier are left out."], "values": {"plasma_frequency_eV": 5.43, "rms_fermi_velocity_1e5_m_per_s": 7.05, "resistivity_times_mean_free_path_1e-16_ohm_m2": 12.9, "lowest_plasma_frequency_eV": 5.03, "highest_plasma_frequency_eV": 5.7, "resistivity_times_mean_free_path_along_best_axis_1e-16_ohm_m2": 11.7, "resistivity_times_mean_free_path_along_worst_axis_1e-16_ohm_m2": 14.7}, "structure": {"cell": {"a": 4.338, "b": 8.17, "c": 10.343}, "sites": [["Sr", "2a", 0, 0, 0], ["Mg", "2d", 0.5, 0, 0.5], ["Mg", "8l", 0, 0.1841, 0.3348], ["Pd", "4j", 0.5, 0, 0.2485]], "relaxed_in": "r²SCAN", "starting_structure": "a calculated one from the Alexandria database"}, "ground_state": {"method": "r²SCAN", "program": "dft", "energy_above_hull_meV_per_atom": 12, "magnetic_order": "none"}, "notes_on_the_results": {"notes": ["The plasma frequency is 5.70 eV along a, 5.54 along b and 5.03 along c, with a root mean square of 5.43. On their own k-mesh, these sums have 0.52 states per eV and atom at the Fermi level.", "The resistivity times λ is 11.7 × 10⁻¹⁶ Ω m² along a, 12.6 along b and 14.7 along c, with a harmonic mean of 12.9."]}, "run_times": {"this_property": ["r²SCAN single point with band energies (8 atoms, 288 k-points, bands at 78 k-points): 17 s on 4 vCPUs (AMD EPYC).", "r²SCAN single point with band energies, 6 runs (8 atoms, 288 k-points): from 10 s (bands at 192 k-points) to 26 s (bands at 320 k-points) on 16 vCPUs (AMD EPYC), summing to 1.8 min.", "BoltzTraP2, band interpolation and Boltzmann transport, 4 runs (8 atoms, 6 bands): from 11 s (78 irreducible k-points) to 17 s (1,319 irreducible k-points) on 4 vCPUs (Intel Xeon), summing to 51 s.", "Together these used 33 vCPU-minutes."]}}